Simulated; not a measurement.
{"formula": "Li2BeCl4", "space_group": "Pnma", "property": "spin–orbit splittings at the band edges", "method": {"name": "r²SCAN with spin–orbit coupling", "program": "dft", "known_error": "In our tests on 11 semiconductors with no atom heavier than tellurium, r²SCAN's split-off energies were typically 5% under the measured ones (in Carrier and Wei, arXiv:cond-mat/0403409), while its gaps are usually too narrow, and its spin splittings have had only one test against measurement (Sakano et al., arXiv:1205.3005)."}, "notes": ["The bands, and so the gap, were made self-consistent with spin–orbit coupling, with no atom moved.", "The crystal has an inversion, which with time reversal keeps every level twofold, so no band's spins are split.", "The remaining notes are on the crystal's structure and ground state.", "The gap of a halide in r²SCAN is typically 25 to 35% too narrow, by our tests."], "values": {"r²SCAN_gap_without_the_coupling_eV": 7.21, "r²SCAN_gap_with_the_coupling_eV": 7.2, "valence_top_at": "Γ", "conduction_bottom_at": "Γ", "valence_spin_splitting_meV": 0, "valence_spin_splitting_coefficient_α_eV_Å": 0, "conduction_spin_splitting_meV": 0, "conduction_spin_splitting_coefficient_α_eV_Å": 0}, "structure": {"cell": {"a": 12.469, "b": 7.301, "c": 5.792}, "sites": [["Li", "4a", 0, 0, 0], ["Li", "4c", 0.2317, 0.25, 0.4904], ["Be", "4c", 0.4114, 0.25, 0.8967], ["Cl", "4c", 0.0633, 0.25, 0.7389], ["Cl", "4c", 0.4096, 0.25, 0.2426], ["Cl", "8d", 0.1633, 0.5269, 0.2571]], "relaxed_in": "r²SCAN", "starting_structure": "a calculated one from the Materials Cloud three-dimensional crystals database, as copied in the data set Massive Atomic Diversity"}, "ground_state": {"method": "r²SCAN", "program": "dft", "energy_above_hull_meV_per_atom": 0, "magnetic_order": "none"}, "notes_on_the_results": {"notes": ["Without the coupling, neither edge is a threefold level that lies clear of the other bands, so no split-off energy is given."]}, "run_times": {"this_property": ["r²SCAN+SOC single point with band energies (28 atoms, 16 k-points, with a search for the band edges over many further k-points): 23 s on 16 vCPUs (AMD EPYC)."]}}